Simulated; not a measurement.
{"material": "SrHf₀.₇₅Sn₀.₂₅O₃/AgSbO₃ on KTaO₃(001)", "family": "junctions of perovskite oxides", "design": {"substrate": "KTaO3", "face": "001", "first": "SrHf0.75Sn0.25O3", "second": "AgSbO3"}, "method": "PAW at 520 eV. Each layer is relaxed in r²SCAN as a strained bulk crystal. Its band edges are those of a dielectric-dependent hybrid, which is PBE0 with its share of exact exchange set once to the inverse of the layer's electronic permittivity in r²SCAN. r²SCAN adds the shifts from a finer k-mesh and from spin–orbit coupling. The potentials at the atoms of an r²SCAN superlattice line up the two layers, whose middles are held while the interfaces relax, and the barriers are the mean of its two interfaces'.", "check_against_measurements": {"summary": "The barrier for holes was compared with five measured junctions (Schafranek et al., 2011; Treske et al., 2015; Baniecki et al., 2017; Kim et al., 2019; Hoffmann et al., 2026), which are too few for a verdict. Two of the five are photoemission values that their authors think 0.3 and 0.4 eV too small, and two more junctions were left out since laboratories disagree. Its mean error was 0.58 eV in a value, more than the measured values' mean size of 0.34 eV, and 0.43 eV in a change between two junctions, which beats predicting no change (0.73 eV) only through one of the five. Two barriers calculated as 1.1 eV were measured as 0.16 and 0.30 eV, and one calculated as −0.54 eV as 0.15 eV. HSE06, which hadn't been chosen beforehand, did better on the same five, with 0.37 eV in a value and 0.16 eV in a change. The barrier for electrons did worse than predicting no change, with a mean error of 1.2 eV on six junctions, whose values were derived from valence offsets and gaps, or from tunnelling fits that their authors call underestimates (Kim et al., 2017 and 2019; Cho et al., 2021). Alloys and the gaps are unchecked.", "properties": {"barrier for holes": {"bar": "missed, with too few cases, an error in a change of 0.43 eV, against a bar of 0.35 and 0.73 for predicting no change, and an error in a value of 0.58 eV, against a bar of 0.17", "least_change_taken_as_resolved": "0.75 eV"}}, "failed": {"barrier for electrons": "an error in a change of 0.83 eV, against a bar of 0.13 and 0.27 for predicting no change"}}, "no_result": "A layer has next to no gap in r²SCAN, so it has no permittivity to set the hybrid by.", "run_times": ["r²SCAN relaxation of a strained layer in the DFT code, 4 runs (20 atoms): 74 to 182 s each on 16 vCPUs (Intel Xeon).", "r²SCAN bands and permittivity of a strained layer in the DFT code (20 atoms): 93 s on 16 vCPUs (AMD EPYC).", "r²SCAN bands and permittivity of a strained layer in the DFT code, with no result: 17 s on 16 vCPUs (Intel Xeon).", "r²SCAN relaxation of the superlattice (120 atoms): 244 s on 16 vCPUs (AMD EPYC)."]}